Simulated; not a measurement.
{"formula": "CoAmO3", "space_group": "C2/m", "property": "band gap", "method": {"name": "HSE06, without phonons or spin–orbit coupling", "program": "our DFT code", "known_error": "We have no test on such magnets, and in our tests on four magnetic dioxides of actinides HSE06 missed the measured gap by 0.3 eV on average."}, "notes": ["The least direct gap is taken within one spin.", "With americium this gap may depend on the code: in our one test, of its diiodide, VASP's was 0.4 eV narrower than our DFT code's.", "If this gap lies between the filled and the empty d levels of Co, HSE06 may overstate it, since in pyrite it sets such levels over 1 eV farther apart than GW does (Zhang and Jiang, 2021, Front. Chem. 9, 747972).", "HSE06's band edges were sought on its k-mesh, at points where the ground state's bands lie at or near their edges, and where its own levels pointed to a narrower gap. So a place that symmetry doesn't fix is usually taken from those bands, and is only rough.", "HSE06 with spin–orbit coupling isn't set up here for magnets.", "Spin–orbit coupling, which is left out, splits a partly filled f shell, and may change this gap markedly.", "Coordinates of k are in the reciprocal axes of the conventional cell.", "The remaining notes are on the crystal's structure and ground state.", "Nearly all the compounds of Am from which the hull is built are copies of like elements' compounds, so a missing competing phase is likelier than usual.", "A partly filled 5f shell has several states in r²SCAN, and a calculation can end in one that is up to 0.1 eV per atom above the lowest, with another gap and another ranking of the magnetic orders. In our tests against measurement, r²SCAN bound trivalent americium too weakly, by about 0.8 eV for each Am atom, and tetravalent by 0.4. So it can make americium divalent where it really isn't.", "The ground state's moments on americium are the spins alone, without the orbital moments that spin–orbit coupling brings. In trivalent americium, the usual kind, the orbital moment cancels the spin, so americium may really have no moment.", "r²SCAN puts the filled 5f levels of americium too high and the empty ones too low, so the real gap may be much wider than r²SCAN's, as it was by 1.5 to 2 eV in our tests of three dioxides.", "r²SCAN+U can choose the wrong magnetic order, or give one to a crystal that really has none."], "caution": "The crystal's structure or ground state is in some doubt; see the notes after the results.", "structure": {"cell": {"a": 9.057, "b": 5.212, "c": 4.911, "beta": 103.61}, "sites": [["Co", "2a", 0, 0, 0], ["Co", "2c", 0, 0, 0.5], ["Am", "4i", 0.3265, 0, 0.2805], ["O", "4i", 0.1652, 0, 0.8276], ["O", "8j", 0.0851, 0.2401, 0.2954]], "relaxed_in": "r²SCAN+U (U = 2.3 eV on Co)", "starting_structure": "a guess, made by putting other elements into another crystal's structure, with its cell estimated from like compounds, by learned potentials and a fit to DFT's volumes"}, "values": {"band_gap_eV": 2.45, "gap_type": "indirect", "valence_top_at": "zone-boundary point k = (1, 0, 0)", "conduction_bottom_at": "zone-boundary point k = (1, 0, −0.5)", "least_direct_gap_eV": 2.57, "least_direct_gap_at": "near k = (0.93, 0, −0.14)", "band_gap_with_spin_orbit_eV": null, "sizes_of_the_largest_moments_within_atomic_spheres_μB": {"Am": 5.46}}, "ground_state": {"method": "r²SCAN+U", "program": "our DFT code", "energy_above_hull_meV_per_atom": 252, "band_gap_eV": 0.08, "band_gap_with_spin_orbit_eV": 0.0, "magnetic_order": "ferromagnetic"}, "notes_on_the_results": {"notes": ["Both edges belong to the majority spin.", "The remaining notes are on the crystal's structure and ground state.", "One compound that might be among its lowest competing phases, Co₃Am₄O₁₀ (structure by analogy, space group P2_1/c, with 68 atoms in its primitive cell), went uncalculated, so the energy above the hull may be too low.", "Another structure of this formula, one built by analogy with a form of EuCoO₃, in space group P2_1/m, lies 138 meV per atom below the crystal."]}, "run_times": {"this_property": ["Our DFT code, HSE06 single point with band energies, 4 runs (10 atoms, 64 k-points, spin-polarised): from 88 s (bands at 3 k-points) to 4.9 min (bands at 11 k-points) on 16 vCPUs, summing to 12 min.", "Our DFT code, PBEsol+U single point, 2 runs (10 atoms, 24 k-points, spin-polarised): 10 to 11 s each on 4 vCPUs (Intel Xeon).", "Our DFT code, PBEsol+U search for the lowest filling of the orbitals (10 atoms, 24 k-points, spin-polarised, light settings): 1.9 min on 4 vCPUs (Intel Xeon).", "Together these used 3.4 vCPU-hours."]}}